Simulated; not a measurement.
{"series": "Wet etching by H₂O₂, as an oxidant, with 3 further water molecules: Si(OH)₃ bound to a dopant", "what_changes": "the group that leaves", "about": "These values are gathered from the members' own records, and the series may have further members that aren't given here. A pair of members is compared in the methods that have both. The methods disagree on it if two put it in opposite orders, each by more than any stated margin, and it's otherwise too close to tell if one is within that margin. Signs are counted likewise. A percentage is null where the mean size is within the margin. Agreement between methods doesn't show that they're right.", "quantities": [{"quantity": "the free-energy barrier at 25 °C, in kJ/mol, as the largest rise from the separate reactants, their complex or an intermediate", "methods_and_checks": ["Each cluster is a free molecule, whose name gives the bond that breaks after a dash, or as atoms 1 and 2 of its SMILES, and one step's rate isn't a film's etch rate. The functionals' values are def2-TZVPD single points by PySCF 2.15.1, in SMD water unless another continuum is named, on B3LYP-D4's structures, which a learned potential proposed, and with B3LYP-D4's vibrations. Any CCSD(T) is Psi4 1.11's DLPNO, with MP2's correction to the basis limit and ωB97M-V's solvation. The separate reactants are the cluster alone, and the etchant with its waters, each at 1 mol/L but for water, which is pure. Every method's barrier is along the path whose top is the lowest found by ωB97M-V, though it may start from a minimum beside that path, and every method's highest free energy is on that same path, which needn't be the lowest by the other methods. These calculations missed their check against measurements. ωB97M-V's barriers are 13 kJ/mol (17%) off on average for molecules in water, and order 49 of 53 clearly different pairs rightly, but its differences are about as far off as the measured ones are large. Against films' etch rates it's 27 kJ/mol (30%) off for Si, Ge and their compounds, and 44 (54%) too low for metals' oxides. It orders only 24 of 35 clear pairs of films rightly, and wrongly makes nitride faster than silica in dilute HF, and Ge slower than Si in H₂O₂.", "In our oxidations by peroxides, ωB97M-V is on average 14 kJ/mol (about 12% of the barrier) above CCSD(T) at 100 highest saddles whose O–O is over 1.7 Å, by up to 49, but on average level with it at 292 shorter ones. So a barrier with a long O–O is probably too high, and its choice between two mechanisms with unlike O–O lengths is unreliable.", "The products' complex is the lowest oxidised form that was found, which may lie further steps beyond the last saddle."], "members": [{"member": "Si(OH)₃–SiH₃", "note": "Oxidation in several steps.", "ωB97M-V": 104.3, "PBE0-D3(BJ)": 88.9, "r²SCAN-D4": 57.4, "LC-ωPBE-D3(BJ)": 125.7, "CCSD(T)": 100.8, "ωB97M-V in C-PCM": 99.8}, {"member": "Si(OH)₃–BH₃⁻", "note": "Oxidation in one step. Its record lists a doubt.", "ωB97M-V": 143.2, "PBE0-D3(BJ)": 117.9, "r²SCAN-D4": 71.6, "LC-ωPBE-D3(BJ)": 170.5, "CCSD(T)": 121.1, "ωB97M-V in C-PCM": 134.7}, {"member": "Si(OH)₃–PH₂", "note": "Oxidation in several steps. Its record lists a doubt.", "ωB97M-V": 113.8, "PBE0-D3(BJ)": 94.5, "LC-ωPBE-D3(BJ)": 131.0, "CCSD(T)": 108.5, "ωB97M-V in C-PCM": 115.8}, {"member": "Si(OH)₃–AsH₂", "note": "Oxidation in several steps.", "ωB97M-V": 96.6, "PBE0-D3(BJ)": 83.0, "r²SCAN-D4": 57.4, "LC-ωPBE-D3(BJ)": 110.3, "ωB97M-V in C-PCM": 91.6}, {"member": "Si(OH)₃–SbH₂", "note": "Oxidation in several steps.", "ωB97M-V": 102.0, "PBE0-D3(BJ)": 82.9, "r²SCAN-D4": 53.6, "LC-ωPBE-D3(BJ)": 120.3, "ωB97M-V in C-PCM": 97.8}]}, {"quantity": "the path's highest free energy above the separate reactants at 25 °C, in kJ/mol", "methods_and_checks": ["Each cluster is a free molecule, whose name gives the bond that breaks after a dash, or as atoms 1 and 2 of its SMILES, and one step's rate isn't a film's etch rate. The functionals' values are def2-TZVPD single points by PySCF 2.15.1, in SMD water unless another continuum is named, on B3LYP-D4's structures, which a learned potential proposed, and with B3LYP-D4's vibrations. Any CCSD(T) is Psi4 1.11's DLPNO, with MP2's correction to the basis limit and ωB97M-V's solvation. The separate reactants are the cluster alone, and the etchant with its waters, each at 1 mol/L but for water, which is pure. Every method's barrier is along the path whose top is the lowest found by ωB97M-V, though it may start from a minimum beside that path, and every method's highest free energy is on that same path, which needn't be the lowest by the other methods. These calculations missed their check against measurements. ωB97M-V's barriers are 13 kJ/mol (17%) off on average for molecules in water, and order 49 of 53 clearly different pairs rightly, but its differences are about as far off as the measured ones are large. Against films' etch rates it's 27 kJ/mol (30%) off for Si, Ge and their compounds, and 44 (54%) too low for metals' oxides. It orders only 24 of 35 clear pairs of films rightly, and wrongly makes nitride faster than silica in dilute HF, and Ge slower than Si in H₂O₂.", "In our oxidations by peroxides, ωB97M-V is on average 14 kJ/mol (about 12% of the barrier) above CCSD(T) at 100 highest saddles whose O–O is over 1.7 Å, by up to 49, but on average level with it at 292 shorter ones. So a barrier with a long O–O is probably too high, and its choice between two mechanisms with unlike O–O lengths is unreliable.", "The products' complex is the lowest oxidised form that was found, which may lie further steps beyond the last saddle."], "members": [{"member": "Si(OH)₃–SiH₃", "ωB97M-V": 104.3, "PBE0-D3(BJ)": 88.9, "r²SCAN-D4": 57.4, "LC-ωPBE-D3(BJ)": 125.7, "CCSD(T)": 100.8, "ωB97M-V in C-PCM": 99.8}, {"member": "Si(OH)₃–BH₃⁻", "ωB97M-V": 143.2, "PBE0-D3(BJ)": 117.9, "r²SCAN-D4": 71.6, "LC-ωPBE-D3(BJ)": 170.5, "CCSD(T)": 121.1, "ωB97M-V in C-PCM": 134.7}, {"member": "Si(OH)₃–PH₂", "ωB97M-V": 113.8, "PBE0-D3(BJ)": 94.5, "LC-ωPBE-D3(BJ)": 131.0, "CCSD(T)": 108.5, "ωB97M-V in C-PCM": 115.8}, {"member": "Si(OH)₃–AsH₂", "ωB97M-V": 96.6, "PBE0-D3(BJ)": 83.0, "r²SCAN-D4": 57.4, "LC-ωPBE-D3(BJ)": 110.3, "ωB97M-V in C-PCM": 91.6}, {"member": "Si(OH)₃–SbH₂", "ωB97M-V": 102.0, "PBE0-D3(BJ)": 82.9, "r²SCAN-D4": 53.6, "LC-ωPBE-D3(BJ)": 120.3, "ωB97M-V in C-PCM": 97.8}]}, {"quantity": "the free energy of the whole reaction with the neutral reagent, between separate molecules with no explicit water at 25 °C, in kJ/mol", "methods_and_checks": ["Each cluster is a free molecule, whose name gives the bond that breaks after a dash, or as atoms 1 and 2 of its SMILES, and one step's rate isn't a film's etch rate. The functionals' values are def2-TZVPD single points by PySCF 2.15.1, in SMD water unless another continuum is named, on B3LYP-D4's structures, which a learned potential proposed, and with B3LYP-D4's vibrations. Any CCSD(T) is Psi4 1.11's DLPNO, with MP2's correction to the basis limit and ωB97M-V's solvation. The separate reactants are the cluster alone, and the etchant with its waters, each at 1 mol/L but for water, which is pure.", "Against eight measured equilibria, ωB97M-V's net reactions are 28 kJ/mol (109%) too favourable for the four in which HF replaces a borate's OH, and 6 (47%) off on average for the rest."], "members": [{"member": "Si(OH)₃–SiH₃", "ωB97M-V": -546.9, "PBE0-D3(BJ)": -521.1, "r²SCAN-D4": -536.5, "LC-ωPBE-D3(BJ)": -535.5, "CCSD(T)": -557.8, "ωB97M-V in C-PCM": -549.1}, {"member": "Si(OH)₃–BH₃⁻", "ωB97M-V": -484.8, "PBE0-D3(BJ)": -467.8, "r²SCAN-D4": -479.8, "LC-ωPBE-D3(BJ)": -477.7, "CCSD(T)": -498.4, "ωB97M-V in C-PCM": -484.6}, {"member": "Si(OH)₃–PH₂", "ωB97M-V": -405.9, "PBE0-D3(BJ)": -384.5, "r²SCAN-D4": -391.5, "LC-ωPBE-D3(BJ)": -397.1, "CCSD(T)": -412.0, "ωB97M-V in C-PCM": -409.7}, {"member": "Si(OH)₃–AsH₂", "ωB97M-V": -398.2, "PBE0-D3(BJ)": -377.6, "r²SCAN-D4": -385.4, "LC-ωPBE-D3(BJ)": -389.8, "CCSD(T)": -403.2, "ωB97M-V in C-PCM": -389.8}, {"member": "Si(OH)₃–SbH₂", "ωB97M-V": -435.1, "PBE0-D3(BJ)": -412.6, "r²SCAN-D4": -425.9, "LC-ωPBE-D3(BJ)": -429.1, "CCSD(T)": -444.3, "ωB97M-V in C-PCM": -425.6}], "agreement": {"margin": 4.0, "all methods": {"on_each_member's_sign": {"agree": 5, "disagree": 0}, "on_each_pair's_order": {"agree": 10, "disagree": 0}}, "PBE0-D3(BJ) against ωB97M-V": {"on_each_member's_sign": {"agree": 5, "disagree": 0}, "on_each_pair's_order": {"agree": 10, "disagree": 0}, "mean_difference": 21.5, "mean_absolute_difference_as_percent_of_the_mean_size": 4.7, "mean_absolute_difference_in_changes_between_members_as_percent_of_their_mean_size": 5.2}, "r²SCAN-D4 against ωB97M-V": {"on_each_member's_sign": {"agree": 5, "disagree": 0}, "on_each_pair's_order": {"agree": 10, "disagree": 0}, "mean_difference": 10.4, "mean_absolute_difference_as_percent_of_the_mean_size": 2.3, "mean_absolute_difference_in_changes_between_members_as_percent_of_their_mean_size": 6.0}, "LC-ωPBE-D3(BJ) against ωB97M-V": {"on_each_member's_sign": {"agree": 5, "disagree": 0}, "on_each_pair's_order": {"agree": 10, "disagree": 0}, "mean_difference": 8.34, "mean_absolute_difference_as_percent_of_the_mean_size": 1.8, "mean_absolute_difference_in_changes_between_members_as_percent_of_their_mean_size": 3.3}, "CCSD(T) against ωB97M-V": {"on_each_member's_sign": {"agree": 5, "disagree": 0}, "on_each_pair's_order": {"agree": 10, "disagree": 0}, "mean_difference": -8.96, "mean_absolute_difference_as_percent_of_the_mean_size": 2.0, "mean_absolute_difference_in_changes_between_members_as_percent_of_their_mean_size": 5.8}, "ωB97M-V in C-PCM against ωB97M-V": {"on_each_member's_sign": {"agree": 5, "disagree": 0}, "on_each_pair's_order": {"agree": 10, "disagree": 0}, "mean_difference": 2.42, "mean_absolute_difference_as_percent_of_the_mean_size": 1.1, "mean_absolute_difference_in_changes_between_members_as_percent_of_their_mean_size": 9.9}}}]}